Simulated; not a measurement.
{"subject": "Diffusion of one Os adatom on TiN(111), with a full layer of NH in the places of the next N", "series": ["Adatoms on TiN(111), with a full layer of NH in the places of the next N, in which the adatom changes"], "substrate": "The cell has Ti₄₈H₁₂N₄₈O₁₂ and one adatom, in 10.35 × 10.35 Å at 120°, and is 25.9 Å high. The slab was cut from the bulk crystal, with 7 atomic layers, of which 4 are Ti. The lowest 3 are held at the bulk's places. A held layer of O covers its back. Its lattice constants are r²SCAN+rVV10's. The full, ordered layer is an idealised ending. The clean slab was relaxed in each semilocal method, also from one random shake, which found nothing lower by over 0.02 eV.", "method": {"r²SCAN+rVV10": "Plane-wave PAW in the DFT code, with a cutoff of 570 eV (the middle of a smooth one), 3 × 3 k-points centred on Γ, Gaussian smearing of 0.15 eV extrapolated to zero, and a dipole correction. Spin is collinear, with a free moment. Each site and saddle is converged to 0.03 eV/Å on DFT's own forces, and each saddle's DFT curvature along its path is negative or nearly zero, unless a doubt says otherwise. Forces had an SCF tolerance of 1e-6 eV an atom, which is looser than the default. Each energy had the default, and the program's search for lower electronic states.", "rev-vdW-DF2": "Converged in the same way in the same cell, with a cutoff of 510 eV. r²SCAN+rVV10's points didn't give its barriers, so it had a search of its own, from those paths.", "RPBE": "Converged in the same way in the same cell, with a cutoff of 510 eV. r²SCAN+rVV10's points didn't give its barriers, so it had a search of its own, from those paths.", "search": "The learned potential PET-MAD-S v1.6.0, corrected to this case's 190 r²SCAN+rVV10 points, proposed the structures. From 6 unlike places it found 12 sites and traced 69 paths between sites. Exchange with the surface's atoms isn't covered. Every energy here is DFT's, but which sites a saddle joins, and the stability of each point in other directions, rest on that corrected potential. Two uncorrected potentials also relaxed starts on and between the surface's caps, and gave no new low site.", "left_out": "The energies have no zero-point or thermal part, and no spin–orbit coupling. The cell is neutral, and the surface has no defects but those named."}, "known_errors": ["Against 87 measured barriers on flat faces, mostly of metals, r²SCAN+rVV10's median error is 26% (0.08 eV), more often too high than too low, which misses our mark of 20%. Between cases that share an adatom or a substrate and differ by over 0.1 eV, it has the right order in 169 of 186 pairs, with a mean error of 47% of the mean difference. The measurements have errors too, and those of different laboratories sometimes differ severalfold. Only 9 of them aren't on metals (Ge(001), Si(001), TiO2(110), graphene), and there the median error is 31% (0.09 eV), or 26% in PBEsol.", "Against 26 measured adsorption energies of metal atoms, nearly all on metals, r²SCAN+rVV10's median error is 26% (0.53 eV; always guessing the measured median gives 15%), and it binds too strongly in 21. That misses our mark of 10%.", "A harder search from other starts, begun on another potential, was made for 19 random cases of this sort (4 slower ones, on the less symmetric faces above all, had not ended, and may do worse). It changed 1 of 18 barriers by over 0.03 eV (+0.12 eV), and 3 more had a value in only one of the searches. Rearranged structures are only met by chance, and it met one over 0.1 eV below the usual search's lowest in 4 of those cases. In one its lowest site was 0.1 eV (3%) lower.", "Thicker or wider slabs of this sort weren't tried with an adatom."], "meanings": "An adsorption energy is from the clean slab and the free atom, and is negative where the atom binds. A barrier for hopping is the highest saddle on the lowest route that was found from the adatom's lowest site to a copy of it, less that site's energy. A structure counts as rearranged, and not as a site, if an atom of the slab has left its place, or if the adatom lies over 2 Å below where it would touch the slab from above (by covalent radii). Hydrogen isn't counted in that height, and at a site the hydrogens may have turned, and one may have left its atom, by up to 4.2 Å.", "doubts": ["Some of these results are doubtful; see the notes after them."], "energies_eV": {"barrier for hopping, in the easiest direction": {"r²SCAN+rVV10": 1.544}, "adsorption energy": {"r²SCAN+rVV10": -4.749, "rev-vdW-DF2": -5.223, "RPBE": -4.052}, "adsorption energy in the rearranged structure": {"r²SCAN+rVV10": -5.926}}, "not_found": ["rev-vdW-DF2 has no barrier for hopping in the easiest direction, as its search ended with no route whose site and highest saddle it had both matched to converged ones.", "RPBE has no barrier for hopping in the easiest direction, as its search ended with no route whose site and highest saddle it had both matched to converged ones."], "agreement_between_methods": ["The adsorption energy spans 1.171 eV among these 3 methods, or 25% of their mean size.", "They agree on the sign of each energy that more than one of them gives."], "routes_in_r²SCAN+rVV10": {"barrier for hopping, in the easiest direction": "Routes of this height span the whole plane. On the corrected potential one of them has 4 moves, of 1.3, 0.7, 1.3 and 0.2 Å, and advances by (2.6, -1.5) Å. A move of under 0.3 Å is the surface's own rearrangement, such as a dimer's flip."}, "sites_and_saddles_in_r²SCAN+rVV10": {"lowest site": {"nearest_neighbours_A": "1 H at 1.66, 1 N at 1.89, 1 N at 1.98, 1 N at 2.07, 1 Ti at 2.50, 1 H at 2.53, 1 H at 2.55, 1 Ti at 2.61, 1 Ti at 2.68", "height_over_the_clean_slab's_outermost_atom_A": -0.11, "most_displaced_atom_of_the_slab": "H, by 1.79 Å, with its neighbours 1 Os at 1.66 Å", "adatom's_Bader_charge_e": 0.72, "adatom's_Hirshfeld_moment_muB": 0.54, "cell's_moment_muB": 0.79, "change_in_the_work_function_eV": 0.62, "atoms_around_the_adatom_A": "Os 0.00 0.00 0.00; H 1.27 0.00 1.06; N 0.73 1.57 -0.78; N 0.68 -1.73 -0.69; N -1.92 -0.09 -0.77; Ti 1.59 -0.07 -1.92; H 1.11 -2.28 0.06; H -2.55 -0.06 0.03; Ti -1.01 1.44 -1.92; Ti -1.01 -1.61 -1.89; N -0.17 -0.09 -3.20; H 3.24 -0.07 0.10; N 3.33 -0.09 -0.91; H -1.90 2.96 0.11; N -1.91 2.92 -0.90; H -1.92 -3.16 0.12; Ti 1.51 2.83 -1.88; N -1.91 -3.10 -0.89; Ti 1.58 -3.11 -2.02; Ti -3.62 -0.09 -2.04"}, "saddle of the hop": {"energy_over_the_lowest_site_eV": 1.544, "nearest_neighbours_A": "1 H at 1.62, 1 N at 1.84, 1 N at 1.99, 1 H at 2.49, 1 Ti at 2.64, 1 H at 2.64, 1 H at 2.65, 1 N at 2.89, 1 N at 2.99, 1 Ti at 3.04", "height_over_the_clean_slab's_outermost_atom_A": 0.28, "most_displaced_atom_of_the_slab": "H, by 2.03 Å, with its neighbours 1 Os at 1.62 Å", "adatom's_Bader_charge_e": 0.68, "adatom's_Hirshfeld_moment_muB": 0.21, "cell's_moment_muB": 0.27, "change_in_the_work_function_eV": 0.75, "adatom's_rough_share_of_the_motion_along_the_path": 0.46, "atoms_around_the_adatom_A": "Os 0.00 0.00 0.00; H 0.92 -0.98 0.90; N 1.13 0.84 -1.19; N -1.43 -0.88 -1.07; H -2.20 -1.10 -0.42; Ti -0.63 0.69 -2.47; H -1.43 2.20 -0.27; H 1.03 -2.43 -0.31; N -1.47 2.14 -1.29; N 1.12 -2.44 -1.32; Ti 1.91 -0.82 -2.21; Ti -0.63 -2.37 -2.38; N 0.25 -0.84 -3.56; Ti 1.96 2.09 -2.31; H 1.05 3.56 -0.29; H 3.71 -0.81 -0.26; N 3.69 -0.84 -1.27; N 1.10 3.68 -1.30; Ti -3.24 -0.84 -2.40; H -4.06 0.69 -0.28; H -1.48 -3.84 -0.27"}, "other site 1": {"energy_over_the_lowest_site_eV": 0.016, "nearest_neighbours_A": "1 H at 1.68, 1 N at 1.95, 2 N at 1.97, 2 H at 2.53, 1 Ti at 2.54, 2 Ti at 2.58", "height_over_the_clean_slab's_outermost_atom_A": -0.15, "most_displaced_atom_of_the_slab": "H, by 3.08 Å, with its neighbours 1 Os at 1.68 Å", "adatom's_Bader_charge_e": 0.77, "adatom's_Hirshfeld_moment_muB": 0.49, "cell's_moment_muB": 0.68, "change_in_the_work_function_eV": 0.68, "atoms_around_the_adatom_A": "Os 0.00 0.00 0.00; H -0.57 0.99 1.24; N 0.89 -1.54 -0.81; N -1.85 -0.09 -0.66; N 1.01 1.56 -0.66; H -2.53 -0.02 0.10; H 1.28 2.18 0.10; Ti -0.86 1.49 -1.87; Ti -0.87 -1.53 -1.89; Ti 1.76 -0.01 -1.89; N 0.00 0.00 -3.18; H -1.70 2.94 0.16; H -1.77 -3.04 0.14; H 3.51 0.01 0.14; N -1.73 3.00 -0.86; N -1.74 -3.03 -0.87; N 3.49 -0.01 -0.87; Ti 1.68 -2.91 -1.85; Ti -3.47 -0.02 -1.98; Ti 1.75 2.99 -1.98"}, "other site 2": {"energy_over_the_lowest_site_eV": 0.887, "nearest_neighbours_A": "3 N at 1.91, 3 H at 2.51, 3 Ti at 2.55", "height_over_the_clean_slab's_outermost_atom_A": -0.3, "most_displaced_atom_of_the_slab": "H, by 0.76 Å", "adatom's_Bader_charge_e": 0.64, "adatom's_Hirshfeld_moment_muB": 0.0, "change_in_the_work_function_eV": 0.18, "atoms_around_the_adatom_A": "Os 0.00 0.00 0.00; N 0.93 -1.61 -0.42; N 0.93 1.61 -0.42; N -1.86 0.00 -0.42; H -2.47 0.00 0.40; H 1.24 -2.14 0.40; H 1.23 2.14 0.40; Ti -0.89 1.55 -1.82; Ti -0.89 -1.55 -1.82; Ti 1.79 0.00 -1.82; N 0.00 0.00 -3.04; H -1.73 -3.00 0.30; H -1.73 3.00 0.30; H 3.46 0.00 0.30; N 3.48 0.00 -0.71; N -1.74 3.01 -0.71; N -1.74 -3.01 -0.71; Ti -3.48 0.00 -1.82; Ti 1.74 3.02 -1.82; Ti 1.74 -3.02 -1.82"}, "rearranged structure": {"energy_over_the_lowest_site_eV": -1.177, "nearest_neighbours_A": "1 H at 1.64, 1 H at 1.67, 1 N at 1.91, 1 N at 2.01, 1 N at 2.10, 1 H at 2.57, 1 Ti at 2.59, 1 Ti at 2.65, 1 Ti at 2.69", "height_over_the_clean_slab's_outermost_atom_A": -0.02, "most_displaced_atom_of_the_slab": "H, by 1.95 Å, with its neighbours 1 Os at 1.64 Å", "adatom's_Bader_charge_e": 0.94, "adatom's_Hirshfeld_moment_muB": 0.0, "change_in_the_work_function_eV": 1.02, "atoms_around_the_adatom_A": "Os 0.00 0.00 0.00; H 1.30 0.01 1.00; H -0.61 1.02 1.17; N 0.77 1.50 -0.89; N 0.76 -1.60 -0.94; N -1.92 -0.09 -0.86; H -2.57 0.00 -0.09; Ti 1.61 -0.07 -2.02; Ti -1.00 1.43 -1.99; Ti -0.99 -1.55 -1.97; H 3.23 -0.06 -0.01; N -0.15 -0.06 -3.29; H -1.83 2.89 0.01; N 3.35 -0.07 -1.02; N -1.88 2.93 -1.00; H -1.92 -3.13 0.02; N -1.88 -3.07 -0.99; Ti 1.53 2.81 -1.96; Ti 1.53 -2.96 -1.97; Ti -3.61 -0.07 -2.14"}}, "in_the_other_searches": {"rev-vdW-DF2": {"lowest site": {"nearest_neighbours_A": "1 H at 1.67, 1 N at 1.88, 1 N at 1.97, 1 N at 2.06, 1 Ti at 2.52, 1 H at 2.54, 1 H at 2.56, 1 Ti at 2.63, 1 Ti at 2.69", "size_of_the_adatom's_moment_muB": 0.0}}, "RPBE": {"lowest site": {"nearest_neighbours_A": "1 H at 1.67, 1 N at 1.88, 1 N at 1.97, 1 N at 2.06, 1 H at 2.54, 1 H at 2.56, 1 Ti at 2.56, 1 Ti at 2.66, 1 Ti at 2.72", "size_of_the_adatom's_moment_muB": 0.0}}}, "clean_surface": {"work_function_eV": {"r²SCAN+rVV10": 2.51, "rev-vdW-DF2": 2.86, "RPBE": 2.53}, "top_layer's_d_band_centre_from_the_Fermi_level_eV": {"r²SCAN+rVV10": {"Ti": 1.07}}}, "free_atom": {"moment_muB": {"r²SCAN+rVV10": 4.0, "rev-vdW-DF2": 4.0, "RPBE": 4.0}}, "notes_on_the_results": {"doubts": ["The search in r²SCAN+rVV10 ended with a site or path that DFT hadn't converged and that might change a barrier.", "The search in rev-vdW-DF2 and RPBE stopped at its limit of paths or time, with rival routes untraced, so a barrier may be too high, and the direction that is called the easiest is only the easiest that was found.", "The search met a structure in which the atom has gone beneath the surface, or displaced or reacted with its atoms, and which is 1.18 eV lower in r²SCAN+rVV10, 0.98 eV lower in rev-vdW-DF2 and 1.07 eV lower in RPBE. So any barriers are those of a metastable adatom, and the barrier to that structure, which wasn't calculated, may be lower.", "In r²SCAN+rVV10 a path between sites that is lower than the hop leads down into a rearranged structure, on the corrected potential. It wasn't counted as a hop, so the atom may well sink or react before it hops, and no rates are given.", "At the lowest site one N–H bond has gone from 1.01 to 2.48 Å, with that H 1.66 Å from the adatom. So the adsorption energy includes a partial or whole reaction with the surface, and a hop may break and remake such bonds. Routes on which the atom carries that H away weren't counted, and may be far easier."]}, "run_times": ["r²SCAN+rVV10 relaxation of a clean slab (120 atoms): 717 s on 16 vCPUs (AMD EPYC).", "search for sites and paths on the learned potential PET-MAD-S v1.6.0 (121 atoms): 2,314 s on 8 vCPUs (AMD EPYC).", "r²SCAN+rVV10 single points that steer the search in the DFT code, 31 runs (121 atoms): 19 to 42 s each on one H100.", "search for sites and paths on the learned potential PET-MAD-S v1.6.0, corrected to the DFT points so far, 16 runs (121 atoms): 4,821 to 9,582 s each on 16 vCPUs (AMD EPYC, Intel Xeon).", "r²SCAN+rVV10 points that settle a minimum, and its search for lower states, in the DFT code, 5 runs (121 atoms): 53 to 140 s each on one H100.", "r²SCAN+rVV10 points that settle a saddle, and its search for lower states, in the DFT code, 17 runs (121 atoms): 52 to 498 s each on one H100.", "search for sites between the caps, on the learned potential PET-MAD-S v1.6.0 (121 atoms): 114 s on 16 vCPUs (AMD EPYC).", "search for sites between the caps, on the learned potential PET-OMAD-S v1.0.0 (121 atoms): 76 s on 16 vCPUs (Intel Xeon).", "r²SCAN+rVV10 single point of a clean slab, with the search for lower states, in the DFT code (120 atoms): 526 s on 16 vCPUs (AMD EPYC).", "r²SCAN+rVV10 states of a free atom in the DFT code (1 atoms): 363 s on 8 vCPUs (AMD EPYC).", "rev-vdW-DF2 relaxation of a clean slab, 2 runs (120 atoms): 29 to 290 s each on 16 vCPUs (AMD EPYC).", "rev-vdW-DF2 single point of a clean slab, with the search for lower states, in the DFT code (120 atoms): 359 s on 16 vCPUs (AMD EPYC).", "rev-vdW-DF2 states of a free atom in the DFT code (1 atoms): 53 s on 8 vCPUs (AMD EPYC).", "rev-vdW-DF2 points that settle a minimum, and its search for lower states, in the DFT code, 3 runs (121 atoms): 56 to 82 s each on one H100.", "rev-vdW-DF2 points that settle a saddle, and its search for lower states, in the DFT code, 5 runs (121 atoms): 46 to 84 s each on one H100.", "rev-vdW-DF2 single points that steer the search in the DFT code, 17 runs (121 atoms): 12 to 33 s each on one H100.", "RPBE relaxation of a clean slab, 2 runs (120 atoms): 26 to 281 s each on 16 vCPUs (AMD EPYC).", "RPBE single point of a clean slab, with the search for lower states, in the DFT code (120 atoms): 257 s on 16 vCPUs (AMD EPYC).", "RPBE states of a free atom in the DFT code (1 atoms): 70 s on 8 vCPUs (AMD EPYC).", "RPBE points that settle a minimum, and its search for lower states, in the DFT code, 3 runs (121 atoms): 54 to 82 s each on one H100.", "RPBE points that settle a saddle, and its search for lower states, in the DFT code, 5 runs (121 atoms): 66 to 86 s each on one H100.", "RPBE single points that steer the search in the DFT code, 12 runs (121 atoms): 17 to 26 s each on one H100."]}